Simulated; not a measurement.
{"formula": "AgBi4F13", "space_group": "I-4", "property": "refractive index and optical absorption", "method": {"name": "r²SCAN by independent particles, moved to HSE06's gap, without excitons, local fields, phonons or spin–orbit coupling", "program": "dft", "known_error": "In our tests on 54 crystals with direct gaps over 1.2 eV, it missed the refractive index measured below the gap by 3% on average, while Abbe numbers were about a quarter too high, and absorption near the edge was often only half the measured."}, "notes": ["If p, d or f levels of Bi form a band edge, spin–orbit coupling mixes them, which can brighten a weak or forbidden transition, though not one that parity forbids.", "The onsets share the error of HSE06's gap. In our tests on 56 compounds of Tl, Pb or Bi, HSE06 without spin–orbit coupling missed the measured gap by 0.5 eV on average, and was usually too wide.", "Coordinates of k are in the reciprocal axes of the conventional cell.", "The remaining notes are on the crystal's structure and ground state.", "r²SCAN puts Cu's and Ag's filled d levels too high, so such a compound's gap is typically 1 to 2 eV too narrow, and can close.", "With spin–orbit coupling a gap in r²SCAN is usually too narrow, so it needn't be nearer the real one than the gap without."], "caution": "Some of these results are doubtful; see the notes after them.", "structure": {"cell": {"a": 9.093, "c": 6.043}, "sites": [["Ag", "2a", 0, 0, 0], ["Bi", "8g", 0.0618, 0.2976, 0.5095], ["F", "2c", 0, 0.5, 0.25], ["F", "8g", 0.0665, 0.3588, 0.8935], ["F", "8g", 0.0834, 0.8588, 0.6871], ["F", "8g", 0.1204, 0.7704, 0.2765]], "relaxed_in": "r²SCAN", "starting_structure": "a guess, made by putting other elements into another crystal's structure, and relaxing or resizing it with learned potentials"}, "values": {"refractive_index_at_long_wavelengths": 1.78, "electronic_permittivity": 3.18, "refractive_index_at_589_nm": 1.81, "refractive_index_at_589_nm_by_polarisation": {"across c": 1.8, "along c": 1.81}, "birefringence_at_long_wavelengths": 0.01, "birefringence_at_589_nm": 0.011, "abbe_number": 48, "onset_of_direct_absorption_at_1_per_μm_eV": 5.74, "onset_above_band_gap_eV": 0.08, "onset_of_direct_absorption_at_10_per_μm_eV": 6.66, "direct_absorption_at_589_nm_per_μm": 0, "efficiency_of_an_ideal_solar_cell_0.5_μm_thick_by_direct_absorption_percent": 0.0}, "ground_state": {"method": "r²SCAN", "program": "dft", "energy_above_hull_meV_per_atom": 0, "magnetic_order": "none"}, "notes_on_the_results": {"notes": ["Every transition is moved up by 1.36 eV, which makes the least direct gap 5.74 eV, as in HSE06. The band gap in HSE06 is 5.66 eV, and without phonons nothing is absorbed between the two.", "The transition across r²SCAN's least direct gap, at a point near k = (0.83, 0.17, 0.33), is weak: its Kane energy 2|p|²/m is 0.02 eV, as a mean over polarisations (0.01 across c and 0.03 along c). That is summed over the 2 transitions within about 0.03 eV of the lowest. The first transition at that point whose mean Kane energy is 1 eV or more lies 1.81 eV higher.", "Up to 13 eV, the mean ε₂, smoothed, has peaks of 0.64 at 6.7 eV, 5.3 at 8.4 eV, 6.3 at 9.9 eV and 3.8 at 11.5 eV.", "Spin–orbit coupling, which is left out, narrows the least direct gap by 0.89 eV, and may move the onsets by as much."]}, "run_times": {"this_property": ["HSE06 single point with band energies (18 atoms, 3×3×3 k-mesh, bands at 6 k-points): 44 s on 16 vCPUs (AMD EPYC).", "r²SCAN single point with independent-particle optics, 2 runs (18 atoms, 81 k-points): 22 s (1 k-point for the optics, 32 empty bands) and 6.5 min (54 empty bands) on 4 vCPUs (AMD EPYC).", "Together these used 39 vCPU-minutes."]}}